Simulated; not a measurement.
{"formula": "ScHf6N8", "space_group": "Fm-3m", "property": "surface energy and work function", "of": {"face": "(1 1 0)", "termination": "half a plane of Hf4N4, with ScHf2N4 at 1.56 Å beneath it as cut"}, "method": {"name": "r²SCAN on a slab", "program": "dft", "known_error": "In our r²SCAN tests, work functions were 0.2 eV too low on average and up to 0.7 (37 faces of 16 crystals), and five elements' mean surface energies within 21% of measurement; compounds' are untested."}, "notes": ["The surface stress is rough: in our test on one face of a metal, it went from 0.8 to 1.9 N/m with the mesh and the thickness.", "The cut leaves half of one plane on each side, and a face that ends in a whole plane can have very different values.", "The cut breaks 28.1 Hf–Hf (3.17 Å), 28.1 Hf–N (2.24 Å) and 10.5 Sc–Hf (3.17 Å) bonds per nm², for the two new faces together.", "The slab is bare and stoichiometric. A learned potential (PET-OMat) chose its cut and starting positions, from which r²SCAN relaxed it. A reconstruction may have been missed, and no other thickness was tried.", "The values leave out spin–orbit coupling."], "values": {"surface_energy_J_per_m2": 2.6, "work_function_eV": 3.54, "tensile_surface_stress_averaged_over_directions_N_per_m": -0.5, "outer_atoms_move_out_from_slab_middle_A": {"N": -0.01, "Hf": -0.24}}, "structure": {"cell": {"a": 8.97}, "sites": [["Sc", "4a", 0, 0, 0], ["Hf", "24d", 0, 0.25, 0.25], ["N", "8c", 0.25, 0.25, 0.25], ["N", "24e", 0.2425, 0, 0]], "relaxed_in": "r²SCAN", "starting_structure": "a calculated one from the Alexandria database", "slab": {"atoms": 60, "thickness_A": 12.7, "surface_cell": {"a": 6.34, "b": 8.97, "gamma": 90.0}}}, "ground_state": {"method": "r²SCAN", "program": "dft", "energy_above_hull_meV_per_atom": 28, "magnetic_order": "none"}, "run_times": {"this_property": ["The learned potential PET-OMat, first guess at the structure, which DFT may not use (15 atoms): 9 s on 4 vCPUs (AMD EPYC).", "The learned potential PET-OMat, screening and relaxations of candidate slabs, 3 runs (at most 112 atoms): from 37 s (1 face) to 89 s (8 faces) on 16 vCPUs, summing to 3.1 min.", "r²SCAN relaxation in a fixed cell (45 atoms, 36 k-points, cell with vacuum, 5 steps): 39 s on 16 vCPUs (AMD EPYC).", "r²SCAN single point (45 atoms, 81 k-points, cell with vacuum): 39 s on 16 vCPUs (AMD EPYC).", "r²SCAN single point (15 atoms, 1,215 k-points): 1.9 min on 4 vCPUs (Intel Xeon 6975P-C).", "r²SCAN relaxation in a fixed cell, 2 runs (60 atoms, cell with vacuum): 83 s (30 k-points, 5 steps) and 2.3 min (24 k-points, 6 steps) on 16 vCPUs (AMD EPYC).", "r²SCAN single point, 3 runs: from 88 s (60 atoms, 45 k-points, cell with vacuum) to 2.3 min (30 atoms, 585 k-points) on 16 vCPUs (AMD EPYC), summing to 5.4 min.", "r²SCAN single point (15 atoms, 1,323 k-points): 4.6 min on 4 vCPUs (Intel Xeon).", "Together these used 4.0 vCPU-hours.", "These runs were for 3 cuts of its faces together."]}}